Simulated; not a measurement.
{"formula": "Cs2PtCl6", "space_group": "Fm-3m", "property": "lattice thermal conductivity", "of": {"temperature_K": 300}, "method": {"name": "the phonons' Boltzmann equation with three-phonon, four-phonon and isotope scattering, and wave-like tunnelling between branches, on forces from r²SCAN+rVV10", "program": "The DFT code, phono3py 4.13 and FourPhonon 1.3, with our own scripts for the force constants", "known_error": "In our test of r²SCAN near 300 K on 44 crystals that are bonded in three dimensions, it lay typically 13% above single crystals' measured values and 50% above polycrystals', and one in ten was off by a factor of 2."}, "notes": ["The conductivity is a mean over directions, for the perfect lattice as it is at 0 K, whether or not that survives to this temperature.", "The force constants were fitted to the forces in 56 randomly displaced supercells, with Born charges found by perturbation theory with r²SCAN.", "The strongest bonds set the cubic forces' share, which says little of a loosely held atom.", "The carriers' medians are weighted by the heat that each mode carries, and that of the free path needn't be the product of the other two. These medians follow whichever modes still carry the heat, so more scattering can raise them.", "Branches are counted from the lowest at each wavevector.", "The phonons' mesh has 1,331 wavevectors, and a listed mode's share of the heat is that of all its equivalent wavevectors together. The modes nearest Γ also stand for the longer waves that the mesh misses, so their shares, and those of the lowest frequencies, depend on the mesh. The four-phonon rates are sampled at random, so the lifetime and share of a mode that is scattered mostly that way can be far off.", "Tunnelling between branches is in the conductivity, and is left out of the shares of the heat and of the medians.", "Wavevectors q are in the reciprocal axes of the conventional cell.", "The values leave out spin–orbit coupling.", "The remaining notes are on the crystal's structure and ground state.", "In our tests on compounds of Rh, Ir, Pd, Pt or Au with oxygen or a halogen, the gap in r²SCAN+rVV10 was typically 30 to 50% narrower than HSE06's, which may itself be too wide.", "With spin–orbit coupling a gap in r²SCAN+rVV10 is usually too narrow, so it needn't be nearer the real one than the gap without."], "structure": {"cell": {"a": 10.134}, "sites": [["Cs", "8c", 0.25, 0.25, 0.25], ["Pt", "4a", 0, 0, 0], ["Cl", "24e", 0.2307, 0, 0]], "relaxed_in": "r²SCAN+rVV10", "starting_structure": "a measured one from the Crystallography Open Database"}, "values": {"conductivity_W_per_m_K": 0.98, "isotopically_pure_conductivity_W_per_m_K": 0.99, "conductivity_in_100_nm_grains_W_per_m_K": 0.8, "frequency_below_which_heat_is_carried_in_100_nm_grains_cm-1": {"50%": 36, "90%": 56}, "percent_of_heat_by_the_lowest_three_branches_in_100_nm_grains": 85, "lattice_thermal_diffusivity_mm2_per_s": 0.73, "isochoric_heat_capacity_MJ_per_m3_K": 1.35, "heat_carriers": {"median_free_path_nm": 14, "median_speed_km_per_s": 1.4, "median_lifetime_ps": 8.7, "percent_of_heat_capacity_that_carries_half_the_heat": 1.8}, "frequency_below_which_heat_is_carried_cm-1": {"50%": 32, "90%": 54}, "percent_of_heat_by_frequency_cm-1": {"0 to 10": 7, "10 to 20": 19, "20 to 30": 19, "30 to 40": 21, "40 to 50": 21, "50 to 60": 8, "60 to 70": 2, "over 70": 5}, "percent_of_heat_by_branch": {"1": 25, "2": 28, "3": 34, "4": 2, "5": 3, "6": 2, "7 to 27": 5}, "modes_that_carry_the_most_heat": [{"branch": 3, "at": "q = (1/11, 1/11, 1/11)", "equivalent_wavevectors": 8, "frequency_cm-1": 14, "speed_km_per_s": 2.6, "lifetime_ps": 31, "percent_of_heat": 4.0}, {"branch": 3, "at": "q = (2/11, 0, 0)", "equivalent_wavevectors": 6, "frequency_cm-1": 14, "speed_km_per_s": 2.4, "lifetime_ps": 47, "percent_of_heat": 3.6}, {"branch": 3, "at": "q = (3/11, 1/11, 1/11)", "equivalent_wavevectors": 24, "frequency_cm-1": 25, "speed_km_per_s": 2.4, "lifetime_ps": 13, "percent_of_heat": 3.2}, {"branch": 2, "at": "q = (1/11, 1/11, 1/11)", "equivalent_wavevectors": 8, "frequency_cm-1": 7, "speed_km_per_s": 1.4, "lifetime_ps": 67, "percent_of_heat": 2.3}, {"branch": 1, "at": "q = (1/11, 1/11, 1/11)", "equivalent_wavevectors": 8, "frequency_cm-1": 7, "speed_km_per_s": 1.4, "lifetime_ps": 67, "percent_of_heat": 2.3}, {"branch": 1, "at": "q = (3/11, 1/11, 1/11)", "equivalent_wavevectors": 24, "frequency_cm-1": 14, "speed_km_per_s": 1.6, "lifetime_ps": 23, "percent_of_heat": 2.3}, {"branch": 3, "at": "q = (5/11, 3/11, 1/11)", "equivalent_wavevectors": 48, "frequency_cm-1": 41, "speed_km_per_s": 1.9, "lifetime_ps": 8.7, "percent_of_heat": 2.3}, {"branch": 3, "at": "q = (2/11, 2/11, 0)", "equivalent_wavevectors": 12, "frequency_cm-1": 21, "speed_km_per_s": 2.4, "lifetime_ps": 16, "percent_of_heat": 2.2}], "heat_capacity_weighted_anharmonic_linewidth_percent_of_frequency": 3.1, "that_linewidth_without_four_phonon_scattering_percent": 2.1, "cubic_forces_at_classical_thermal_displacements_percent_of_harmonic": 20, "four_phonon_percent_of_heat_carrying_phonons_scattering": 16, "tunnelling_percent_of_conductivity": 8}, "ground_state": {"method": "r²SCAN+rVV10", "program": "dft", "energy_above_hull_meV_per_atom": 0, "magnetic_order": "none"}, "notes_on_the_results": {"notes": ["The conductivity would be 23% higher without four-phonon scattering, and 3% lower in the relaxation-time approximation.", "Our own correction for the longest sound waves, which phono3py's mesh samples poorly, gives 7% of the conductivity.", "The grains' walls are taken to scatter every phonon. The conductivity in grains includes 0.07 W/(m K) of tunnelling, which was calculated again with the walls' scattering added to the modes' widths.", "Tunnelling isn't calculated again for the mean values without four-phonon scattering and with one isotope of each element, but is held at 0.07 W/(m K).", "By the fitted force constants, the lowest optical mode at Γ is 57 cm⁻¹, with 96% of its kinetic energy on Cs; and the lowest mode of the waves that double the cell, at L, is 30 cm⁻¹, moving the atoms mostly across the wavevector, with 35% of its kinetic energy on Cs, 33% on Pt and 32% on Cl. Under 40 cm⁻¹ the fit can be off by tens of cm⁻¹, and can hide a weak instability. A mode can be low because its atoms are heavy, so these shares needn't show which atom is held most loosely.", "A separate calculation of its harmonic spectrum, by frozen waves, found no imaginary mode at its own wavevectors."]}, "run_times": {"this_property": ["Drawing of randomly displaced supercells: 1 s on 4 vCPUs (AMD EPYC).", "r²SCAN+rVV10 single point, 40 runs: from 11 s (36 atoms, 2 k-points) to 23 s (45 atoms, 2 k-points) on 4 vCPUs (AMD EPYC), summing to 11 min.", "r²SCAN+rVV10 single point, 20 runs: from 8 s (27 atoms, 9 k-points) to 13 s (45 atoms, 2×2×2 k-mesh) on 16 vCPUs (AMD EPYC), summing to 3.2 min.", "r²SCAN DFPT permittivity and Born charges with their ground state (9 atoms, 4×4×4 k-mesh, further k-points of its own for the field's response): 19 s on 4 vCPUs (AMD EPYC).", "phono3py and FourPhonon, phonon Boltzmann transport with three-phonon scattering and randomly sampled four-phonon processes, after a fit of force constants to given forces (9 atoms, 1,331 three-phonon q-points): 80 s on 16 vCPUs (Intel Xeon).", "Together these used 2.0 vCPU-hours."]}}